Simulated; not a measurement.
{"formula": "ScHfPd2Al4", "space_group": "Amm2", "property": "electric field gradients and quadrupole couplings", "method": {"name": "r²SCAN", "program": "our DFT code", "known_error": "In our tests on 74 crystals, 83 quadrupole couplings of various elements lay typically 10% from the measured ones, and within 25% four times in five, though small ones can be far off."}, "notes": ["The gradients are for atoms at rest. Vzz is the tensor's principal value of largest size. A coupling is the size of eQVzz/h, for the isotope's tabulated quadrupole moment Q (Stone, IAEA, INDC(NDS)-0833, 2021). A site's number counts its element's sites in the structure's order.", "Spin–orbit coupling is left out, which can move the gradients at and beside Hf. In our tests it moved some heavy elements' by next to nothing, and Bi's in Bi₂Se₃ by over half."], "caution": "Some of these results are doubtful; see the notes after them.", "values": {"sites": {"Sc": {"Vzz_1e21_V_per_m2": -1.85, "asymmetry": 0.82, "isotope": "45Sc", "quadrupole_coupling_size_MHz": 9.82, "highest_NQR_line_MHz": 1.95}, "Hf": {"Vzz_1e21_V_per_m2": -12.9, "asymmetry": 0.65, "isotope": "177Hf", "quadrupole_coupling_size_MHz": 1051, "highest_NQR_line_MHz": 215}, "Pd1": {"Vzz_1e21_V_per_m2": 4.1, "asymmetry": 0.23, "isotope": "105Pd", "quadrupole_coupling_size_MHz": 65.4, "highest_NQR_line_MHz": 19.4}, "Pd2": {"Vzz_1e21_V_per_m2": 6.19, "asymmetry": 0.1, "isotope": "105Pd", "quadrupole_coupling_size_MHz": 98.8, "highest_NQR_line_MHz": 29.6}, "Al1": {"Vzz_1e21_V_per_m2": 1.51, "asymmetry": 0.13, "Vzz_axis": "along c", "isotope": "27Al", "quadrupole_coupling_size_MHz": 5.37, "highest_NQR_line_MHz": 1.6}, "Al2": {"Vzz_1e21_V_per_m2": 0.98, "asymmetry": 0.06, "Vzz_axis": "along c (towards a neighbouring Al)", "isotope": "27Al", "quadrupole_coupling_size_MHz": 3.48, "highest_NQR_line_MHz": 1.04}}}, "structure": {"cell": {"a": 6.592, "b": 4.208, "c": 9.773}, "sites": [["Sc", "2a", 0, 0, 0], ["Hf", "2b", 0.5, 0, 0.1461], ["Pd", "2a", 0, 0, 0.2796], ["Pd", "2b", 0.5, 0, 0.8656], ["Al", "4c", 0.2026, 0, 0.7068], ["Al", "4c", 0.3001, 0, 0.438]], "relaxed_in": "r²SCAN", "starting_structure": "a calculated one from the Open Quantum Materials Database"}, "ground_state": {"method": "r²SCAN", "program": "our DFT code", "energy_above_hull_meV_per_atom": 25, "magnetic_order": "none"}, "notes_on_the_results": {"notes": ["By Löwdin's projections, Al1's p orbital along the axis of Vzz holds 0.74 electrons, and the two across it 0.85 each on average; Al2's p orbital along the axis of Vzz holds 0.76 electrons, and the two across it 0.84 each on average. These counts move charge from anions to cations, so they compare only between sites with like neighbours, and to about 0.03 electron. In our tests an imbalance of under 0.2 electron followed the gradient poorly.", "The gradient at Pd1 and Pd2 is what is left of large parts that cancel. In our repeats of gradients over 0.3 × 10²¹ V/m² that passed our other checks, our DFT code's and VASP's sizes differed by over a quarter at 3 of 36 sites of Pd and 12 of 55 of Pt.", "At Sc, Hf, Pd1 and Pd2, a coarser mesh of k-points may change the gradient by up to a quarter, or by 0.04 × 10²¹ V/m² where it is small.", "Where the asymmetry is near 1, Vzz's sign and axis say little."]}, "run_times": {"this_property": ["Our DFT code, r²SCAN single point with electric field gradients, 2 runs (8 atoms): 21 s (1,350 k-points) and 37 s (3,240 k-points) on 16 vCPUs (AMD EPYC).", "Our DFT code, r²SCAN single point (8 atoms, 750 k-points): 52 s on 4 vCPUs (AMD EPYC).", "Together these used 19 vCPU-minutes."]}}